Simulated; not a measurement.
{"series": "Si2H6* → 2 SiH3* on δ-Ni₂Si(100)", "what_changes": "the layer that covers the face", "about": "These values are gathered from the members' own records, and the series may have further members that aren't given here. A pair of members is compared in the methods that have both. The methods disagree on it if two put it in opposite orders, each by more than any stated margin, and it's otherwise too close to tell if one is within that margin. Signs are counted likewise. A percentage is null where the mean size is within the margin. Agreement between methods doesn't show that they're right.", "quantities": [{"quantity": "the top above the free molecule, in eV", "methods_and_checks": ["Plane-wave PAW DFT. rev-vdW-DF2 made the structures and vibrations, from starts that learned potentials proposed, and r²SCAN+rVV10, optB88-vdW and RPBE are single points on those structures. optB88-vdW is close kin to rev-vdW-DF2, so their agreement shows little. RPBE has no dispersion, so it binds large fragments too weakly, to the slab and to each other. A star marks what is adsorbed. Energies are electronic, with no zero-point energy unless they say so. PET-MAD ran with D3 dispersion. A covered cell keeps its whole layer, and no barrier to getting through that is counted. Against 15 barriers of small molecules on Ru, Rh, Ir and NiAl, derived from measurements (three are those of functionals that match molecular beams, one of them RPBE), the mean absolute error was 0.41 eV (46% of the mean size) in rev-vdW-DF2, 0.50 (55%) in r²SCAN+rVV10, 0.35 (39%) in optB88-vdW and 0.16 (18%) in RPBE. On average rev-vdW-DF2 put the 7 from the gas 0.56 eV (77%) too low, the 5 splittings on the surface 0.29 eV (31%) too low and the 3 recombinations 0.28 eV (22%) too high. In rev-vdW-DF2, 29 differences between them of over 0.2 eV (0.87 on average) were 58% off, and 86% had the right sign. So rev-vdW-DF2 missed our pass mark (0.2 eV and 25%, with differences under 50% off and 85% right in sign). RPBE met it. Trends between faces are barely tested. No measured case had a halogen, a precursor or a large ligand, or was on Mo or a silicide. That check is of clean faces. Among spectators only two values were checked, water's binding among O on Ru and CO's barrier to burning among O on Rh (with 0.44 of a layer, against the measured 0.5), and the mean absolute error was 0.18 eV (20% of the mean size) in rev-vdW-DF2, 0.33 (37%) in r²SCAN+rVV10, 0.18 (21%) in optB88-vdW and 0.27 (30%) in RPBE. These are too few for a pass."], "members": [{"member": "none", "r²SCAN+rVV10": -2.49, "optB88-vdW": -2.04, "RPBE": -1.23}, {"member": "CH2CHCH2*, 3 in the cell, or 2.9 a nm²", "note": "On the lowest proposed path DFT couldn't converge this step's saddle, so the barrier is only an estimate, which may be too high or too low. Its own record lists doubts. ", "rev-vdW-DF2": -1.04, "r²SCAN+rVV10": -1.46, "optB88-vdW": -0.78, "RPBE": 0.29}, {"member": "PF3*, 3 in the cell, or 2.9 a nm²", "note": "The Si–Si distance is already 3.13 Å in the minimum before this saddle, which is past what counts as a bond. Its own record lists doubts. ", "optB88-vdW": -1.67, "RPBE": -0.47}, {"member": "CO*, 6 in the cell, or 5.7 a nm²", "note": "Its own record lists doubts. ", "rev-vdW-DF2": -1.19, "r²SCAN+rVV10": -1.47, "optB88-vdW": -1.08, "RPBE": 0.3}, {"member": "Cl*, 6 in the cell, or 5.7 a nm²", "note": "Its own record lists doubts.", "r²SCAN+rVV10": -0.93, "optB88-vdW": -0.28, "RPBE": 0.97}, {"member": "Si*, 14 in the cell, or 13.4 a nm²", "note": "Its own record lists doubts.", "rev-vdW-DF2": 0.81, "r²SCAN+rVV10": 0.82, "optB88-vdW": 0.78, "RPBE": 1.44}]}]}